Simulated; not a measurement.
{"material": "amorphous Al₆₇Si₃₃ oxide", "family": "silicate glasses and oxynitrides", "design": {"base": "Al", "second": "Si", "second_percent": 33, "third": null, "third_percent": 0, "fourth": null, "fourth_percent": 0, "nitrogen": 0}, "nominal_atomic_percent": {"Al": 25.14, "O": 62.48, "Si": 12.38}, "method": "The learned potential PET-MAD-S 1.6 cooled 6 melts of about 100 atoms (starting temperature 3600 to 4100 K) at 80 to 91 K/ps, with its pressure corrected to DFT's, to 45% of their starting temperature, and then to 300 K in a few ps. r²SCAN+rVV10 then relaxed each glass's atoms and volume at 0 K. Springs kept the hot anions from pairing. So fast a quench leaves more disorder than a real glass has, and the composition may really crystallise or unmix. VASP then calculated the cells in r²SCAN+rVV10 at one k-point, without spin. A cell counts as relaxed if no force is over 0.15 eV/Å. A learned potential proposes how the ions follow a strain or a field, and directions in which it slides are pinned. That can leave one cell's modulus a fifth too high. The moduli are Voigt's averages, an upper bound. Neighbours are counted within 1.32 times the cation's usual distance to its three nearest anions, and their means are over the cations. The mean bond length averages each kind of bond's median. The formation energy is from the elements' crystals and molecules, whose runs had their own cutoff and k-meshes, with no correction. The electrons' responses are plain r²SCAN's. The spectrum is of independent electrons on a finer mesh, with the empty bands raised by HSE06's shift. Tauc's line is fitted where α is 30,000 to 200,000 per cm, and no gap is given where it ends well below the cells' lowest transitions. The index is at 633 nm, from ε∞ in a finite field, with that spectrum's dispersion.", "check_against_measurements": {"summary": "Against measurements on dense films and bulk glasses of oxides and oxynitrides, this method's mean error, and its root-mean-square error in a change, were: density 1% low and 5% (45 cases); Young's modulus 18% low and 21% (29 cases); index 1% high and 3% (34 cases); dielectric constant κ 3% low and 37% (76 cases); Tauc gap 13% low and 23% (31 cases, and 1 with no value). Over amorphous materials of all sorts, they were 1% high and 2% for 50 bond lengths, and 1% high and 13% for 53 coordination numbers. No formation energy or thermal conductivity was compared.", "properties": {"density": {"bar": "met", "least_change_taken_as_resolved": "12%"}, "Young's modulus": {"bar": "missed, with an error in a change of 21% (23% among films), against a bar of 11% and 64% for predicting no change", "least_change_taken_as_resolved": "26%"}, "refractive index": {"bar": "missed, with an error in a change of 4.1% among films, against a bar of 3.5% and 19% for predicting no change", "least_change_taken_as_resolved": "7%"}, "dielectric constant κ": {"bar": "missed, with an error in a change of 37% (45% among films), against a bar of 15% and 90% for predicting no change", "least_change_taken_as_resolved": "57%"}, "Tauc gap": {"bar": "missed, with an error in a change of 23%, against a bar of 9% and 39% for predicting no change", "least_change_taken_as_resolved": "26%"}, "mean bond length": {"bar": "missed, with an error in a change of 2.7% among films, against a bar of 2% and 22% for predicting no change", "least_change_taken_as_resolved": "4%"}, "mean coordination number": {"bar": "missed, with an error in a change of 13% (15% among films), against a bar of 10% and 69% for predicting no change", "least_change_taken_as_resolved": "17%"}}}, "density_g_per_cm3": {"mean": 2.842, "standard_error": 0.006, "cells": 6}, "youngs_modulus_gpa": {"mean": 114.461, "standard_error": 5.224, "cells": 6}, "refractive_index": {"mean": 1.606, "standard_error": 0.003, "cells": 4}, "static_dielectric_constant": {"mean": 7.025, "standard_error": 0.289, "cells": 4}, "tauc_gap_ev": {"mean": 5.97, "standard_error": 0.062, "cells": 4}, "mean_coordination": {"mean": 4.277, "standard_error": 0.03, "cells": 6}, "mean_bond_length_angstrom": {"mean": 1.747, "standard_error": 0.005, "cells": 6}, "formation_energy_ev_per_atom": {"mean": -3.102, "standard_error": 0.006, "cells": 6}, "reuss_lower_bound_on_youngs_modulus_gpa": 105.983, "neighbours": {"Al": {"O": {"number": 4.407, "median_distance_angstrom": 1.802}}, "O": {"Al": {"number": 1.772, "median_distance_angstrom": 1.802}, "Si": {"number": 0.796, "median_distance_angstrom": 1.624}}, "Si": {"O": {"number": 4.014, "median_distance_angstrom": 1.624}}}, "spectrum": {"note": "Near and below the gap it includes the defect states that so fast a quench leaves.", "photon_energy_ev": [5.0, 5.5, 6.0, 6.5, 7.0, 7.5, 8.0, 8.5, 9.0], "epsilon_2": [0.0, 0.003, 0.022, 0.06, 0.151, 0.32, 0.49, 0.651, 0.854]}, "notes_on_the_results": {"remarks": ["HSE06's highest filled and lowest empty levels at Γ, which may be a defect's, lie 5.33, 5.59, 5.21, 5.70 eV apart in the cells. It puts the six levels on each side of the gap 1.14 eV further apart, on average, than r²SCAN does.", "Tauc's line is fitted to the cells' mean r²SCAN spectrum of independent electrons, raised by that much, where α is 30,000 to 200,000 cm⁻¹. α first reaches 10,000 cm⁻¹ at 6.45 eV and 100,000 cm⁻¹ at 7.95 eV.", "The cells' own indices are 1.611, 1.606, 1.611, 1.598, and those cells' mean density is 2.838 g/cm³."]}, "run_times": ["melt and quench on the learned potential PET-MAD-S 1.6, 4 runs (96 to 101 atoms): 2,805 to 3,543 s each on 4 vCPUs (Intel Xeon).", "r²SCAN+rVV10 relaxation in VASP, 6 runs (96 to 104 atoms): 166 to 323 s each on 16 vCPUs (AMD EPYC, Intel Xeon).", "r²SCAN response to a field in VASP, 4 runs (96 to 104 atoms): 669 to 957 s each on 16 vCPUs (AMD EPYC, Intel Xeon).", "r²SCAN+rVV10 force constants in VASP, 4 runs (96 to 104 atoms): 346 to 507 s each on 16 vCPUs (AMD EPYC).", "r²SCAN+rVV10 elastic constants in VASP, 6 runs (96 to 104 atoms): 519 to 802 s each on 16 vCPUs (AMD EPYC, Intel Xeon).", "HSE06 levels in VASP, 4 runs (96 to 104 atoms): 107 to 150 s each on 16 vCPUs (AMD EPYC, Intel Xeon).", "r²SCAN optical spectrum in VASP, 4 runs (96 to 104 atoms): 304 to 625 s each on 16 vCPUs (AMD EPYC, Intel Xeon).", "r²SCAN response to a field in VASP (again, by damped steps, as the Born charges had missed their sum rule) (101 atoms): 939 s on 16 vCPUs (Intel Xeon).", "melt and quench on the learned potential PET-MAD-S 1.6 (with VASP's single points, to correct its pressure), 2 runs (104 atoms): 7,001 to 7,084 s each on 4 vCPUs (AMD EPYC)."]}